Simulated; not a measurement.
{"formula": "RhAsO4", "space_group": "I4_1md", "property": "effective masses", "method": {"name": "r²SCAN without spin–orbit coupling or phonons, as the bare bands' conductivity masses, averaged over each edge's carriers at 300 K", "program": "The DFT code and BoltzTraP2 26.3.1", "known_error": "We have no test on the edges of a gap that may lie between d levels, whose masses depend strongly on the functional."}, "notes": ["A carrier's mass is the harmonic mean over directions.", "The distance to the next band is the least at one k-point, among the states within 0.1 eV of the edge.", "Coordinates of k are in the reciprocal axes of the conventional cell."], "caution": "Some of these results are doubtful; see the notes after them.", "values": {"electron_mass_mₑ": 0.64, "electron_masses_by_direction_mₑ": {"in the ab plane": 0.48, "along c": 1.8}, "electron_density_of_states_mass_mₑ": 0.75, "effective_density_of_conduction_states_at_300_K_per_cm3": 1.6e+19, "conduction_bottom_at": "Γ", "distance_to_the_next_conduction_band_eV": 0.85, "hole_mass_mₑ": 2.7, "hole_masses_by_direction_mₑ": {"in the ab plane": 2.5, "along c": 3.0}, "hole_density_of_states_mass_mₑ": 3.9, "effective_density_of_valence_states_at_300_K_per_cm3": 1.9e+20, "valence_top_at": "near k = (0, 0, 0.63)", "distance_to_the_next_valence_band_eV": 0.34}, "structure": {"cell": {"a": 6.349, "c": 5.949}, "sites": [["Rh", "4a", 0, 0, 0], ["As", "4a", 0, 0, 0.4879], ["O", "8b", 0, 0.1876, 0.2619], ["O", "8b", 0, 0.1899, 0.7242]], "relaxed_in": "r²SCAN", "starting_structure": "a calculated one from the Materials Project"}, "ground_state": {"method": "r²SCAN", "program": "dft", "energy_above_hull_meV_per_atom": 0, "magnetic_order": "none"}, "notes_on_the_results": {"notes": ["The gap of these bands, 0.25 eV, is well under HSE06's with spin–orbit coupling, 1.51, but HSE06 can overstate the gaps of such compounds, so either may be the nearer.", "The remaining notes are on the crystal's structure and ground state.", "In r²SCAN, a gap as narrow as this crystal's is often half the real one, or less."]}, "run_times": {"this_property": ["r²SCAN single point with band energies, 2 runs (12 atoms, 192 k-points): 17 s (bands at 59 k-points) and 24 s (bands at 131 k-points) on 4 vCPUs (AMD EPYC).", "r²SCAN single point with band energies, 3 runs (12 atoms, 192 k-points): from 8 s (bands at 251 k-points) to 12 s (bands at 320 k-points) on 16 vCPUs (AMD EPYC), summing to 31 s.", "BoltzTraP2, band interpolation and Boltzmann transport (12 atoms, 3 bands, 401 irreducible k-points): 8 s on 4 vCPUs (AMD EPYC).", "Together these used 12 vCPU-minutes."]}}